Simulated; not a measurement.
{"formula": "LiSrP3O9", "space_group": "P-1", "property": "spin–orbit splittings at the band edges", "method": {"name": "r²SCAN with spin–orbit coupling", "program": "dft", "known_error": "In our tests on 11 semiconductors with no atom heavier than tellurium, r²SCAN's split-off energies were typically 5% under the measured ones (in Carrier and Wei, arXiv:cond-mat/0403409), while its gaps are usually too narrow, and its spin splittings have had only one test against measurement (Sakano et al., arXiv:1205.3005)."}, "notes": ["The bands, and so the gap, were made self-consistent with spin–orbit coupling, with no atom moved.", "The crystal has an inversion, which with time reversal keeps every level twofold, so no band's spins are split.", "Coordinates of k are in the reciprocal axes of the conventional cell.", "The remaining notes are on the crystal's structure and ground state.", "The gap in r²SCAN is typically 20 to 30% too narrow, by our tests."], "values": {"r²SCAN_gap_without_the_coupling_eV": 6.47, "r²SCAN_gap_with_the_coupling_eV": 6.47, "valence_top_at": "near k = (0.08, −0.08, 0.33)", "conduction_bottom_at": "Γ", "valence_spin_splitting_meV": 0, "valence_spin_splitting_coefficient_α_eV_Å": 0, "conduction_spin_splitting_meV": 0, "conduction_spin_splitting_coefficient_α_eV_Å": 0}, "structure": {"cell": {"a": 6.783, "b": 7.196, "c": 7.388, "alpha": 83.48, "beta": 80.36, "gamma": 81.47}, "sites": [["Li", "2i", 0.034, 0.1754, 0.1743], ["Sr", "2i", 0.4834, 0.7721, 0.8487], ["P", "2i", 0.0878, 0.6145, 0.2166], ["P", "2i", 0.2708, 0.8445, 0.4418], ["P", "2i", 0.3501, 0.2858, 0.7668], ["O", "2i", 0.1238, 0.749, 0.0493], ["O", "2i", 0.1459, 0.3555, 0.6905], ["O", "2i", 0.1501, 0.4087, 0.2036], ["O", "2i", 0.181, 0.6715, 0.3849], ["O", "2i", 0.2082, 0.8561, 0.6434], ["O", "2i", 0.2437, 0.014, 0.3089], ["O", "2i", 0.3354, 0.1154, 0.902], ["O", "2i", 0.4329, 0.4408, 0.835], ["O", "2i", 0.4887, 0.2313, 0.5754]], "relaxed_in": "r²SCAN", "starting_structure": "a measured one from the Crystallography Open Database"}, "ground_state": {"method": "r²SCAN", "program": "dft", "energy_above_hull_meV_per_atom": 0, "magnetic_order": "none"}, "notes_on_the_results": {"notes": ["Without the coupling, neither edge is a threefold level that lies clear of the other bands, so no split-off energy is given."]}, "run_times": {"this_property": ["r²SCAN+SOC single point with band energies (28 atoms, 36 k-points, with a search for the band edges over many further k-points): 32 s on 16 vCPUs (AMD EPYC)."]}}